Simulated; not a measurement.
{"formula": "Co2Ni5Pt4", "space_group": "C2/m", "property": "magnetocrystalline anisotropy and orbital moments", "method": {"name": "r²SCAN with spin–orbit coupling, in the projected form, by second variation, summed by tetrahedra, without the spins' canting", "program": "dft", "known_error": "On 20 ferromagnetic metals in our tests, given their measured structures and orders, it had the measured easy direction for 16 and the anisotropy constant within a factor of two for 10, but another order can reverse its sign. r²SCAN has no unique form for spins that can tilt. On 60 random magnets with small cells, in the DFT code but with smearing, older PAW data and coarser k-meshes, the spin–orbit part in its multicollinear form, which we trust less, differed from the projected form's by a median of 21%, and had the other sign for 6."}, "notes": ["The anisotropy field is 2K/M, the magnetic hardness is √(K/μ₀M²), and the bound on the energy product is for a coercivity as large as that field.", "With so heavy an element, second variation can be a third off a self-consistent result.", "The anisotropy is for 0 K, and includes the dipolar energy. We haven't tested the orbital moments against measurements.", "An element's sites are numbered as they come in the structure.", "The remaining notes are on the crystal's structure and ground state.", "r²SCAN puts the magnetic metals Cr, Fe and Co too low in energy beside many of their compounds, so one that has been made can seem unstable, most of all where that element is among its competing phases.", "r²SCAN can give a metal moments that are too large, or that the real one lacks, and can choose the wrong order."], "structure": {"cell": {"a": 16.233, "b": 2.648, "c": 6.539, "beta": 91.89}, "sites": [["Co", "4i", 0.0578, 0, 0.3732], ["Ni", "2a", 0, 0, 0], ["Ni", "4i", 0.3163, 0, 0.5467], ["Ni", "4i", 0.3755, 0, 0.8971], ["Pt", "4i", 0.2594, 0, 0.1812], ["Pt", "4i", 0.4256, 0, 0.2789]], "relaxed_in": "r²SCAN", "starting_structure": "a calculated one from the Alexandria database"}, "values": {"anisotropy_constant_MJ_per_m3": 2.47, "anisotropy_energy_meV_per_magnetic_atom": 0.31, "easy_axis": "[−0.30 0 1]", "hard_axis": "b", "direction_is_clear_of_the_k_point_error": true, "anisotropy_field_T": 7.8, "magnetic_hardness_parameter": 2.23, "bound_on_the_energy_product_kJ_per_m3": 124, "spin_magnetisation_T": 0.79, "orbital_moments_μB": {"spins along [−0.30 0 1]": {"Co": 0.054, "Ni1": 0.053, "Ni2": 0.053, "Ni3": 0.04, "Pt1": 0.079, "Pt2": 0.1}, "spins along [0.53 0 1]": {"Co": 0.076, "Ni1": 0.017, "Ni2": 0.024, "Ni3": 0.045, "Pt1": 0.083, "Pt2": 0.1}}}, "ground_state": {"method": "r²SCAN", "program": "dft", "energy_above_hull_meV_per_atom": 99, "magnetic_order": "ferromagnetic"}, "notes_on_the_results": {"notes": ["Spin–orbit coupling is added to the collinear state by second variation. In r²SCAN the spin moments within atomic spheres are Co 2.17, Ni1 0.84, Ni2 0.90, Ni3 0.93, Pt1 0.32, Pt2 0.38 μB. The magnetic atoms are taken to be those of Co, Ni1, Ni2 and Ni3.", "The easiest direction is [−0.30 0 1]. Spins along [0.53 0 1] cost 0.309 meV per magnetic atom more, and along b, the hardest, 1.055. The barrier between the first two is K = 2.47 MJ/m³, to within about 0.11 from the k-points and how they are summed.", "In meV per magnetic atom, the energy along [0.53 0 1] less that along [−0.30 0 1] is made of +0.279 from spin–orbit coupling in second variation with smearing, +0.027 from removing the smearing and +0.003 from the dipolar fields between the atoms (without a sample's shape). Half the change in each element's spin–orbit energy is Co −0.053, Ni +0.010, Pt +0.257. That splits what two elements cause together equally between them, and would add up to the first part if second order were exact.", "Orbital moments are means over a site's atoms, projected on orthogonalised (Löwdin) atomic orbitals, in second variation, and positive where parallel to the atom's spin.", "The dipolar part is summed over the spin density of the run without spin–orbit coupling. It leaves out each atom's field on itself, taking an atom to be all the points that lie nearest to it.", "In its projected form, r²SCAN sees the spin density only along the direction that is being tested, so a tilt of the spins away from that direction has no exchange field. Symmetry lets the spins cant when they lie along some of these directions. The projected form leaves out the energy of that canting, which can exceed the whole anisotropy, and reverse its sign.", "The finest k-mesh has 7,290 points. The directions' energies are summed on it by tetrahedra, which have no smearing but converge more slowly with the k-mesh. The density, the spin and orbital moments and the elements' shares have a Gaussian smearing of 0.1 eV. The PAW data and the cutoff, of 627 eV, are the defaults of the DFT code."]}, "run_times": {"this_property": ["r²SCAN single point (11 atoms, 270 k-points, spin-polarised): 2.0 min on 8 vCPUs (Intel Xeon).", "NumPy and SciPy, dipolar sum over the spin density: 12 s on 8 vCPUs (Intel Xeon).", "r²SCAN single point with force-theorem magnetic anisotropy, continued from the converged state, 2 runs (11 atoms, 270 k-points, spin-polarised): 13 min (2,160-point k-mesh for the non-self-consistent bands) and 35 min (7,290-point k-mesh for the non-self-consistent bands) on 8 vCPUs (Intel Xeon).", "Together these used 6.8 vCPU-hours."]}}